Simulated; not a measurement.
{"formula": "Mg6CuAu5", "space_group": "Cmmm", "property": "Mössbauer parameters", "of": {"nucleus": "197Au"}, "method": {"name": "r²SCAN", "program": "dft", "known_error": "In our tests on ten salts, and no alloy, its splittings missed the measured ones by 0.4 mm/s on average, and by as much where they were small."}, "notes": ["Spin–orbit coupling is left out, which can move the gradients at and beside Au. In our tests it moved some heavy elements' by next to nothing, and Bi's in Bi₂Se₃ by over half.", "The line was fitted to shifts from −1.47 to +2.45 mm/s, so one outside that range may be further off."], "caution": "Some of these results are doubtful; see the notes after them.", "values": {"sites": {"Au1": {"isomer_shift_mm_per_s": null, "quadrupole_splitting_mm_per_s": null}, "Au2": {"isomer_shift_mm_per_s": null, "quadrupole_splitting_mm_per_s": null}, "Au3": {"isomer_shift_mm_per_s": null, "quadrupole_splitting_mm_per_s": null}}}, "structure": {"cell": {"a": 4.61, "b": 13.844, "c": 6.444}, "sites": [["Mg", "4k", 0, 0, 0.2507], ["Mg", "8n", 0, 0.3347, 0.2459], ["Cu", "2b", 0.5, 0, 0], ["Au", "2c", 0.5, 0, 0.5], ["Au", "4i", 0, 0.1608, 0], ["Au", "4j", 0, 0.1703, 0.5]], "relaxed_in": "r²SCAN", "starting_structure": "a calculated one from the Alexandria database"}, "ground_state": {"method": "r²SCAN", "program": "dft", "energy_above_hull_meV_per_atom": 16, "magnetic_order": "none"}, "notes_on_the_results": {"notes": ["The parameters are for atoms at rest. They are calculated with harder PAW data than usual. Velocities are for the γ ray of 77.3 keV. A site's number counts its element's sites in the structure's order.", "At Au1 the isomer shift comes out as +4.79 mm/s.", "At Au1 the quadrupole splitting comes out as 0.64 mm/s in size. That isn't given as a value, since a coarser mesh of k-points changes it by 0.17 mm/s.", "At Au2 the isomer shift comes out as +4.69 mm/s.", "At Au2 the quadrupole splitting comes out as 0.14 mm/s in size. That isn't given as a value, since a coarser mesh of k-points changes it by 0.17 mm/s.", "At Au3 the isomer shift comes out as +4.21 mm/s.", "At Au3 the quadrupole splitting comes out as 0.03 mm/s in size. That isn't given as a value, since a coarser mesh of k-points changes it by 0.17 mm/s.", "The isomer shift is against a source in Pt, from the density at the nucleus by a straight line that is fitted to the measured shifts of 12 sites. It misses those by nearly a fifth of their range, so the shift isn't given as a value."]}, "run_times": {"this_property": ["r²SCAN single point with electric field gradients (12 atoms, 900 k-points, 800 eV cutoff): 44 s on 16 vCPUs (AMD EPYC).", "r²SCAN single point with electric field gradients (12 atoms, 432 k-points, 800 eV cutoff): 72 s on 4 vCPUs (AMD EPYC).", "Together these used 17 vCPU-minutes."]}}